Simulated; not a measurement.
{"formula": "Rb2TiF6", "space_group": "P6_3mc", "property": "piezoelectric response", "method": {"name": "r²SCAN, from the Berry phases and stresses of strained cells, the Born charges and the vibrations at Γ, at 0 K", "program": "dft", "known_error": "In our tests of r²SCAN on three crystals like wurtzite, d₃₃ was 2 to 20% from the measured one, and a soft crystal's coefficients, or those whose electrons' and atoms' parts largely cancel, can be much further off."}, "notes": ["The coefficients are the independent ones of one domain, in Voigt's notation, with x along a and y in the plane of a and b. e is for a held strain, and d for a free crystal. Both change sign in the inverted crystal.", "The remaining notes are on the crystal's structure and ground state.", "The gap of a halide in r²SCAN is typically 25 to 35% too narrow, by our tests."], "structure": {"cell": {"a": 5.999, "c": 9.617}, "sites": [["Rb", "2a", 0, 0, 0], ["Rb", "2b", "1/3", "2/3", 0.2256], ["Ti", "2b", "1/3", "2/3", 0.8399], ["F", "6c", 0.1818, 0.8182, 0.7347], ["F", "6c", 0.4787, 0.5213, 0.9556]], "relaxed_in": "r²SCAN", "starting_structure": "a calculated one from the Materials Cloud three-dimensional crystals database, as copied in the data set Massive Atomic Diversity"}, "values": {"largest_longitudinal_e_C_per_m2": 0.11, "largest_longitudinal_d_pC_per_N": 2.2, "largest_shear_d_pC_per_N": 1.3, "size_of_hydrostatic_d_pC_per_N": 4.0, "largest_longitudinal_g_mV_m_per_N": 39.0, "largest_thickness_coupling_k2_percent": 0.6, "largest_shear_thickness_coupling_k2_percent": 0.0, "largest_clamped_film_e31f_C_per_m2": 0.06, "largest_harvesting_figure_GPa": 0.06, "e_C_per_m2": {"e15": -0.02, "e31": 0.09, "e33": 0.11}, "d_pC_per_N": {"d15": -1.3, "d31": 0.9, "d33": 2.2}, "elastic_constants_GPa": {"C11": 42.6, "C12": 17.2, "C13": 16.8, "C33": 36.0, "C44": 12.1}}, "ground_state": {"method": "r²SCAN", "program": "dft", "energy_above_hull_meV_per_atom": 8, "magnetic_order": "none"}, "notes_on_the_results": {"notes": ["The longitudinal e is largest in size along c, at +0.11 C/m². Of that, −0.01 comes from the electrons with the atoms held, and +0.12 from the atoms' shifts, to which the vibration at 74 cm⁻¹ (91% Rb, by kinetic energy) gives +0.16.", "A plate's most nearly longitudinal thickness vibration has a coupling k² of up to 0.6%, with the plate's normal along c. Along it, the static permittivity with the cell held is 6.4, and the stiffness against stretching is 36 GPa. A shear thickness vibration's k² is under 0.1% in any cut.", "In a film that its substrate holds in the plane, the transverse coefficient e₃₁,f, which is the charge on its faces for a stretch in the plane, is up to 0.06 C/m² in size, with the film's normal along any direction 43° from c. With that normal, e₃₁,f is +0.06 C/m² for a stretch along (x, y, z) = (0.73, 0.00, −0.69) if the normal lies between x and z, against +0.04 for one across that. Of the +0.06, +0.02 comes from the electrons with the atoms held, and +0.04 from the atoms' shifts. The harvesting figure e₃₁,f²/ε is up to 0.06 GPa, with the normal along any direction 43° from c, where the film's relative permittivity is 6.5.", "In size, the largest longitudinal d is 2.2 pC/N, along c. The largest voltage coefficient g of a plate with electrodes on its faces, which is d over the free crystal's permittivity, both along its normal, is 39.0 mV m/N, along c. The largest shear coefficient of any cut is 1.3 pC/N in size, with the field along any direction 30° from c, and the shear in a plane that contains the field. The hydrostatic coefficient, which is the polarisation that an equal pressure on all sides gives, is 4.0 pC/N in size. For a field along the polar axis, in whichever sense gives the larger result, the least of the three principal strain coefficients is 0.9 pC/N, so the crystal swells in every direction.", "The remaining notes are on the crystal's structure and ground state.", "The crystal lies 8 meV per atom above another structure of this formula, one built by analogy with a form of Rb₂HfF₆, in space group P-3m1."]}, "run_times": {"this_property": ["r²SCAN DFPT Γ-point phonons, permittivity and Born charges with their ground state (18 atoms, 48 k-points, further k-points of its own for the field's response): 30 s on 16 vCPUs (AMD EPYC).", "r²SCAN single point with Berry-phase polarisation, 5 runs (18 atoms, 75 k-points): 15 to 28 s each on 4 vCPUs (Intel Xeon), summing to 1.7 min.", "Together these used 15 vCPU-minutes."]}}